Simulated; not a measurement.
{"formula": "Na5H7Se4O18", "space_group": "P-1", "property": "band gap", "method": {"name": "HSE06, without phonons or spin–orbit coupling, but for the values that name the coupling", "program": "dft"}, "notes": ["Coordinates of k are in the reciprocal axes of the conventional cell."], "structure": {"cell": {"a": 5.935, "b": 7.256, "c": 9.869, "alpha": 102.67, "beta": 98.87, "gamma": 100.46}, "sites": [["Na", "1a", 0, 0, 0], ["Na", "2i", 0.1325, 0.169, 0.397], ["Na", "2i", 0.3433, 0.2588, 0.8053], ["H", "1f", 0.5, 0, 0.5], ["H", "2i", -0.0482, 0.3278, 0.9175], ["H", "2i", 0.1478, 0.395, 0.0542], ["H", "2i", 0.2803, 0.5546, 0.6201], ["Se", "2i", 0.2493, 0.6885, 0.3724], ["Se", "2i", 0.413, 0.7976, 0.825], ["O", "2i", 0.0528, 0.8178, 0.3962], ["O", "2i", 0.0951, 0.3, 0.9631], ["O", "2i", 0.2194, 0.915, 0.7725], ["O", "2i", 0.2264, 0.5124, 0.4514], ["O", "2i", 0.2575, 0.6094, 0.2055], ["O", "2i", 0.3074, 0.5585, 0.7242], ["O", "2i", 0.3307, 0.1253, 0.2073], ["O", "2i", 0.4147, 0.7753, 0.9842], ["O", "2i", 0.4842, 0.1616, 0.5552]], "relaxed_in": "r²SCAN", "starting_structure": "a measured one from the Crystallography Open Database"}, "values": {"band_gap_eV": 5.72, "gap_type": "direct", "valence_top_at": "Γ", "conduction_bottom_at": "Γ", "least_direct_gap_eV": 5.72, "band_gap_with_spin_orbit_eV": 5.72}, "ground_state": {"method": "r²SCAN", "program": "dft", "energy_above_hull_meV_per_atom": 0, "band_gap_eV": 4.4, "magnetic_order": "none"}, "notes_on_the_results": {"notes": ["The valence bands are as high at the zone-boundary point k = (0, 0, 0.5), to within 0.01 eV.", "Spin–orbit coupling doesn't change the gap in r²SCAN on this structure, and so is taken not to change HSE06's."], "on_the_method": {"known_error": "In our tests on crystals other than halides to which it gave 4 to 6 eV, HSE06 missed 14 measured band gaps by 0.4 eV on average, nearly always too narrow, and 28 edges of absorption by as much, either way."}}, "run_times": {"this_property": ["HSE06 single point with band energies (34 atoms, 18 k-points, bands at 6 k-points): 34 s on 16 vCPUs (AMD EPYC).", "r²SCAN+SOC single point with band energies (34 atoms, 30 k-points, with a search for the band edges over many further k-points): 30 s on 16 vCPUs (AMD EPYC).", "Together these used 17 vCPU-minutes.", "Of these, the runs added for a study of the band edges with spin–orbit coupling (methods run: r²SCAN+SOC) used 8.0 vCPU-minutes.", "A calculation may also rest on runs that weren't added for it."]}}